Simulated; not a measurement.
{"formula": "Sc2Au3Ga5", "space_group": "Cmc2_1", "property": "orbital make-up of the electronic states", "method": {"name": "r²SCAN, with Löwdin's projections of the states", "program": "our DFT code", "known_error": "In our tests on 61 crystals, our DFT code and VASP agreed within 0.05 eV on a centre and 1 point on a share nine times in ten, but another choice of orbitals often changes a share by 10 to 60% of itself, and typically moves a centre by 0.1 eV, or by 0.3 for an early metal's d and 0.7 for a metal's p."}, "notes": ["Our DFT code projects the states on free atoms' orbitals, made orthogonal by Löwdin's method, and our own script averages over energy, so counts and shares are approximate.", "A shell's centre is the mean energy of the middle 80% of its filled states, over all its element's atoms, and its marks are the means around their 10% and 90% points. Its count includes its share of the bonds, so a formally empty shell has one too.", "Energies are from the Fermi level, and states are counted down to −12 eV, or −17 for Sc 3d, Ga 4s and Ga 4p. A shell may have gaps between its marks, so its centre is a mean and needn't be a level. Weight in a distant band can pull a mark far out, and the centre too.", "Densities of states are of both spins, and are converged to about 5%, except beside narrow peaks and in dips. Those at the Fermi level are averaged over about 0.1 eV, so beside a steep edge they take in its tail.", "The rest of the states lies in shells that aren't named, such as most elements' outer s, or in no orbital, as between the atoms. Most metals' empty p shells aren't projected on, so their neighbours' counts and shares take in part of that weight.", "The d shell of Sc is wide enough to take in part of the neighbours' states, so its weight in the filled states and at the Fermi level can be too high.", "These states are calculated without spin–orbit coupling, which would split Au 5d."], "structure": {"cell": {"a": 4.216, "b": 24.505, "c": 6.914}, "sites": [["Sc", "4a", 0, 0.0184, 0], ["Sc", "4a", 0, 0.3257, 0.0162], ["Au", "4a", 0, 0.1066, 0.7406], ["Au", "4a", 0, 0.2774, 0.5317], ["Au", "4a", 0, 0.4498, 0.779], ["Ga", "4a", 0, 0.1038, 0.359], ["Ga", "4a", 0, 0.2059, 0.2419], ["Ga", "4a", 0, 0.2075, 0.819], ["Ga", "4a", 0, 0.3836, 0.4837], ["Ga", "4a", 0, 0.4509, 0.1619]], "relaxed_in": "r²SCAN", "starting_structure": "a calculated one from the Alexandria database"}, "values": {"filled_shells": {"Sc 3d": {"electrons_per_atom": 1.9, "centre_eV": -2.11, "lower_mark_eV": -6.7, "upper_mark_eV": -0.3}, "Au 5d": {"electrons_per_atom": 9.5, "centre_eV": -5.75, "lower_mark_eV": -6.9, "upper_mark_eV": -4.4}, "Ga 4s": {"electrons_per_atom": 1.2, "centre_eV": -6.76, "lower_mark_eV": -9.9, "upper_mark_eV": -1.9}, "Ga 4p": {"electrons_per_atom": 2.4, "centre_eV": -3.67, "lower_mark_eV": -8.1, "upper_mark_eV": -0.7}}, "states_at_the_fermi_level_per_eV_per_atom": 0.25, "mean_states_per_eV_per_atom_in_ranges_from_the_fermi_level": {"−1.5 to 0 eV": 0.43, "−0.3 to 0 eV": 0.29, "0 to 0.3 eV": 0.24, "0 to 1.5 eV": 0.48}, "shares_at_the_fermi_level_percent": {"Sc 3d": 41, "Ga 4p": 37, "Ga 4s": 7, "Au 5d": 6, "the rest": 9}, "states_at_the_fermi_level_per_eV_per_atom_of_its_element": {"Sc 3d": 0.52, "Au 5d": 0.053, "Ga 4s": 0.034, "Ga 4p": 0.19}}, "ground_state": {"method": "r²SCAN", "program": "our DFT code", "energy_above_hull_meV_per_atom": 4, "magnetic_order": "none"}, "notes_on_the_results": {"notes": ["Within 1.5 eV of the Fermi level the density of states, per eV and atom and averaged over about 0.1 eV, is highest (0.99) at +1.20 eV. Within 1.5 eV of the Fermi level it is lowest (0.21) at +0.60 eV."]}, "run_times": {"this_property": ["Our DFT code, r²SCAN single point with density of states (20 atoms, 405 k-points, 2,560-point k-mesh for the density of states): 6.3 min on 16 vCPUs (AMD EPYC)."]}}